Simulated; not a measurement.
{"formula": "CsBiF6", "space_group": "R-3", "property": "point defect", "of": {"defect": "F vacancy"}, "method": {"name": "HSE06 supercell at one k-point, with the atoms held where r²SCAN left them after a search in PBEsol, and corrected for its size", "program": "VASP 6.6.1, with our DFT code for the band gap and the permittivities, and pydefect 0.10.1 for the correction", "known_error": "Seven anion vacancies' levels were 0.5 eV from measured ones on average."}, "notes": ["Charges from +1 to −1 were calculated, in a supercell of 48 atoms whose images lie 9.6 Å apart. There, at one mean-value k-point, away from Γ, VASP relaxed five defect structures with PBEsol, and then, with r²SCAN, the best at each charge that the defect held. A relaxation stops, often at its first step in the second functional, once it is predicted to gain under 4 meV more in the first or 8 meV in the second, and that gain is counted. One that runs out of steps may have up to 50 meV left. The size correction (after Kumagai and Oba) uses a static permittivity of 5.0 to 5.3 by axis.", "The remaining notes are on the crystal's structure and ground state.", "The gap of a halide in r²SCAN is typically 25 to 35% too narrow, by our tests."], "caution": "Some of these results are doubtful; see the notes after them.", "values": {"host_band_gap_eV": 5.4, "stable_charges": [1, 0, -1], "transition_levels": [{"charges": "+1/0", "above_valence_band_eV": 2.92, "below_conduction_band_eV": 2.48}, {"charges": "0/-1", "above_valence_band_eV": 4.45, "below_conduction_band_eV": 0.95}]}, "structure": {"cell": {"a": 7.975, "c": 8.173}, "sites": [["Cs", "3a", 0, 0, 0], ["Bi", "3b", 0, 0, 0.5], ["F", "18f", 0.0503, 0.2229, 0.6456]], "relaxed_in": "r²SCAN", "starting_structure": "a measured one from the Crystallography Open Database"}, "ground_state": {"method": "r²SCAN", "program": "our DFT code", "energy_above_hull_meV_per_atom": 0, "magnetic_order": "none"}, "notes_on_the_results": {"notes": ["VASP then ran HSE06 on three of the defect's structures and on the perfect cell, with the atoms held. Those are the states that were stable in r²SCAN or might become so, and the hybrid hasn't tested any other charge. The valence-band top is the perfect cell's highest level, moved by r²SCAN's step from its k-point to the true top, and the gap of 5.4 eV is HSE06's by our DFT code. These values leave out spin–orbit coupling, which widens the ground state's gap by 0.02 eV.", "As the Fermi level rises through the gap, the defect's charge goes from +1 to 0, then −1. (+1/0) lies 2.92 eV above the valence-band top and 2.48 eV below the conduction-band bottom. (0/−1) lies 4.45 eV above the valence-band top and 0.95 eV below the conduction-band bottom.", "Counting from the valence-band top, the study from r²SCAN's energies, in the same gap, has (+1/0) at 2.91 eV; (0/−1) at 4.50 eV.", "At a charge of +1, its nearest Bi (at first 2.01 Å away) moves about 0.35 Å outwards. At a charge of 0, with one unpaired electron and 96% of the atoms' spin on one Bi and four F, its nearest Bi (at first 2.01 Å away) moves about 0.05 Å inwards. At a charge of −1, its nearest Bi (at first 2.01 Å away) moves about 0.35 Å inwards.", "In the study in r²SCAN, the last electron at a charge of −1 is bound hardly more deeply, if at all, than one that traps itself in the perfect crystal, which gains 1.08 eV with its self-interaction avoided. So it may belong or pass to the host, and that charge may not be stable. In such a compound of Bi, HSE06's gap may be too wide as well as too narrow, and the levels' depths err with it."]}, "run_times": {"this_property": ["Our DFT code, r²SCAN single point (8 atoms, 81 k-points): 3 s on 4 vCPUs (AMD EPYC 9R45).", "Our DFT code, HSE06 single point with band energies (8 atoms, 54 k-points, bands at 1 k-point): 17 s on 16 vCPUs (Intel Xeon).", "Our DFT code, r²SCAN single point with band energies (8 atoms, 128 k-points, bands at 4 k-points): 7 s on 4 vCPUs (Intel Xeon).", "Our DFT code, r²SCAN DFPT Γ-point phonons, permittivity and Born charges with their ground state (8 atoms, 81 k-points, further k-points of its own for the field's response): 14 s on 16 vCPUs (AMD EPYC).", "pydefect, finite-size charge corrections, 6 runs: 2 to 3 s each on 4 vCPUs (Intel Xeon), summing to 14 s.", "Its runs, timed or not, include those on the perfect crystal, and the semilocal search for the defect's structures."]}}